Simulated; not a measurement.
{"formula": "Gd2Mo3O12", "space_group": "Pba2", "property": "relaxed structure and formation energy", "method": {"name": "r²SCAN", "program": "dft", "known_error": "On oxides and halides in our tests, it missed measured formation enthalpies by 0.07 eV per atom and volumes by 1% on average. Its competing phases and elements may have used one too. Put on one zero, their energies agreed within 0.13 meV per atom in nine of ten, but about one magnetic run in fifty ended in another state."}, "notes": ["DFT took every step of the relaxation. No distortion of lower symmetry was looked for, except any that an order of spins or orbitals brings, so the crystal may be unstable against one.", "The hull is built from a list of measured and predicted phases of these elements, in the same method. Most of those were relaxed by a learned potential and then loosely by DFT, which in a few left the potential's cell as it was.", "In our tests the cohesive energies of 22 transition metals missed by 0.4 eV per atom on average, and a compound carries its elements' errors in proportion.", "A label such as Gd1 counts that element's sites, in the structure's order.", "The formation energy is relative to ferromagnetic hcp Gd, bcc Mo and O₂ molecules.", "A real form can lie above another if it is made at high pressure or temperature. DFT can also misrank two forms, as r²SCAN puts rutile above anatase, and hcp Co above bcc.", "In a wide-gap oxide of Ti, V, Nb, Ta, Mo or W, the gap in r²SCAN is typically 0 to 15% below the measured edge of absorption, by our tests.", "r²SCAN can choose the wrong magnetic order, or give one to a crystal that really has none."], "caution": "Some of these results are doubtful; see the notes after them.", "values": {"formation_energy_eV_per_atom": -2.692, "energy_above_hull_meV_per_atom": 9, "cohesive_energy_eV_per_atom": 6.16, "band_gap_eV": 4.03, "gap_is_direct": false, "least_direct_gap_eV": 4.04, "density_g_per_cm3": 4.53, "volume_Å3_per_atom": 17.11, "magnetic_order": "antiferromagnetic", "kind_of_order_is_decided_in_this_method": false, "net_moment_μB_per_formula_unit": 0.0, "dimensions_of_bonding": 3, "is_polar": true, "nearest_neighbours_Å": {"Mo–O": 1.75, "Gd–O": 2.26}, "neighbours": {"Gd1 and Gd2": "7 O at 2.26 to 2.46 Å", "Mo1, Mo2 and Mo3": "4 O at 1.75 to 1.80 Å [MoO₄ tetrahedron, angles 107 to 113°]", "O1 and O5": "1 Mo at 1.80 Å and 2 Gd at 2.40 to 2.46 Å", "O2, O3, O4, O6, O7, O8, O9, O10, O11 and O12": "1 Mo at 1.75 to 1.76 Å and 1 Gd at 2.26 to 2.38 Å"}, "shortest_distances_of_other_pairs_Å": {"Gd–Mo": 3.65, "Gd–Gd": 3.93}, "lowest_mixture_of_other_formulas": [{"formula": "Gd2Mo4O15", "space_group": "P-1", "share_of_atoms": 0.824, "formation_energy_eV_per_atom": -2.581, "structure_is_from": "the Materials Project"}, {"formula": "Gd2MoO6", "space_group": "C2/c", "share_of_atoms": 0.176, "formation_energy_eV_per_atom": -3.147, "structure_is_from": "the Materials Project"}], "energy_above_that_mixture_meV_per_atom": -11}, "measured": ["Measured at an unlisted temperature: a = 10.386 Å, b = 10.419 Å and c = 10.700 Å (Keve et al., Journal of Chemical Physics 54, 3185, 1971; COD 1531648). The relaxed volume is 0.5% larger. In the measured cell, the relaxed fractional coordinates put every atom within 0.29 Å of its measured place.", "Measured on Gd2(MoO4)3 (phase not stated): density 4.58 g/cm³ (single crystal).", "Measured on Gd2(MoO4)3 (phase not stated): density 4.6 g/cm³.", "Measured: volume 17.03 Å³/atom (diffraction)."], "structure": {"cell": {"a": 10.443, "b": 10.404, "c": 10.712}, "sites": [["Gd", "4c", 0.0049, 0.1889, 0], ["Gd", "4c", 0.1886, 0.4924, 0.4744], ["Mo", "4c", 0.0123, 0.2056, 0.3808], ["Mo", "4c", 0.2069, 0.5031, 0.0944], ["Mo", "4c", 0.2426, 0.7419, 0.7376], ["O", "4c", 0.0058, 0.6288, 0.4261], ["O", "4c", 0.0108, 0.1924, 0.2178], ["O", "4c", 0.117, 0.384, 0.0178], ["O", "4c", 0.125, 0.8165, 0.8308], ["O", "4c", 0.1282, 0.9934, 0.0464], ["O", "4c", 0.1121, 0.8859, 0.4461], ["O", "4c", 0.1442, 0.1696, 0.8371], ["O", "4c", 0.1544, 0.6587, 0.057], ["O", "4c", 0.1644, 0.1568, 0.4323], ["O", "4c", 0.1709, 0.623, 0.6439], ["O", "4c", 0.1822, 0.3548, 0.6393], ["O", "4c", 0.1959, 0.4775, 0.2559]], "relaxed_in": "r²SCAN", "before_relaxation": {"source": "a measured one from the Crystallography Open Database", "space_group": "Pba2", "cell": {"a": 10.386, "b": 10.419, "c": 10.7}, "sites": [["Gd", "4c", 0.0053, 0.1878, 0], ["Gd", "4c", 0.1878, 0.494, 0.4747], ["Mo", "4c", 0.0084, 0.2069, 0.3802], ["Mo", "4c", 0.2064, 0.5034, 0.0949], ["Mo", "4c", 0.2428, 0.7439, 0.7378], ["O", "4c", 0.005, 0.628, 0.4318], ["O", "4c", 0.02, 0.196, 0.2158], ["O", "4c", 0.115, 0.386, 0.0278], ["O", "4c", 0.13, 0.821, 0.8318], ["O", "4c", 0.13, 0.989, 0.0458], ["O", "4c", 0.135, 0.871, 0.4438], ["O", "4c", 0.139, 0.168, 0.8358], ["O", "4c", 0.151, 0.659, 0.0608], ["O", "4c", 0.152, 0.149, 0.4408], ["O", "4c", 0.169, 0.629, 0.6478], ["O", "4c", 0.185, 0.364, 0.6368], ["O", "4c", 0.192, 0.484, 0.2528]]}}, "notes_on_the_results": {"notes": ["The lowest orders that were compared lie within 1 meV per magnetic atom of each other, so in this method the crystal would order only below about 10 K, if at all, unless other pairs of spins couple more strongly.", "Through its 7 O, each Gd shares an edge with 1 Gd, and corners with 7 Mo. Through their 4 O, Mo1 and Mo2 each share corners with 5 Gd. Through its 4 O, Mo3 shares corners with 4 Gd.", "The crystal lies 9 meV per atom above another structure of this formula, a measured one (COD 4002087) in space group C2/c. That structure has a formation energy of −2.701 eV per atom and 13.8 Å³ per atom, and is listed with 34 atoms in its primitive cell. On its own mesh of k-points, that structure's gap is 3.6 eV in r²SCAN (a full calculation may find another magnetic order, and a gap that differs by about 1 eV).", "The relaxed crystal is itself among the listed phases, one from the Materials Project, and the Materials Project or the COD lists a sample in its space group.", "The magnetic order is undecided, since the lowest states are too close to rank with confidence.", "The band gap is indirect, from the zone-boundary point k = (0.5, 0, 0) to Γ. The least direct gap lies at Γ. Here k is in the reciprocal axes of the conventional cell."]}, "run_times": {"relaxation_and_ground_state": ["The learned potential PET-OMat, first guess at the structure, which DFT may not use (68 atoms): 17 s on 4 vCPUs (AMD EPYC).", "r²SCAN single point, 120 runs (spin-polarised): from 42 s (68 atoms, 16 k-points, light settings) to 3.1 min (68 atoms, 36 k-points) on 16 vCPUs (AMD EPYC), summing to 3.1 h.", "r²SCAN relaxation, 3 runs (68 atoms, spin-polarised): from 61 s (8 k-points, 7 steps) to 4.0 min (3×3×3 k-mesh, 9 steps) on 16 vCPUs (AMD EPYC), summing to 6.7 min.", "r²SCAN single point with band energies, 2 runs (68 atoms, 36 k-points, spin-polarised): 5.8 min (bands at 45 k-points) and 6.8 min (bands at 77 k-points) on 16 vCPUs (AMD EPYC).", "Together these used 54 vCPU-hours."]}}